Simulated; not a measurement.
{"fragment": "MoF5", "formula": "MoF5", "covered_by": "Si*, 12 in the cell, or 10.7 a nm²", "face": "Mo(110)", "about": "Part of a network of reactions for the thermal atomic layer deposition of Mo on itself. The slab was cut from the crystal at rev-vdW-DF2's lattice (a = 3.149 Å), and is 6.7 Å thick, with its lowest 50% of atoms held. In rev-vdW-DF2's tests of this slab with Cl, CO and an adatom, a finer k-mesh than the energies' moved an energy of adsorption by up to 0.03 eV (1.5%), a wider cell (where the site was the same) by 0.02 eV (0.8%), and more held layers by 0.02 eV (0.9%), where the percentages are of those energies' mean size. ", "method": "Plane-wave PAW DFT in our DFT code. rev-vdW-DF2 made the structures and vibrations, from starts that learned potentials proposed, and r²SCAN+rVV10, optB88-vdW and RPBE are single points on those structures. optB88-vdW is close kin to rev-vdW-DF2, so their agreement shows little. RPBE has no dispersion, so it binds large fragments too weakly, to the slab and to each other. A star marks what is adsorbed. Energies are electronic, with no zero-point energy unless they say so. PET-MAD ran with D3 dispersion. The slab is Mo64, with its lowest 32 atoms held, in a cell of 1.12 nm² by 25 Å, with a dipole correction. Its k-mesh is 2×2 shifted for structures and 3×3 for energies, which are extrapolated from a Gaussian smearing of 0.2 eV. Each energy had a search for lower electronic states. rev-vdW-DF2's also tested for a magnet, and the other methods have spin only where it found one. In a bond or a structure the slab's atoms are marked (s) and the layer's (l), and z is from the slab's highest atom under the layer alone. Atoms count as bonded within 1.22 times the sum of their covalent radii plus 0.1 Å, and hollows of different stacking aren't told apart. Wavenumbers are with the slab held still, so by the reduced mass the stretch of a bond to one of its atoms is too low, by up to about half where that atom is much the lighter. The layer is held still too, so the stretch of a heavy atom's bond to one of its light atoms can be several times too low. The layer serves as the surface. Its atoms stay near their places in the lowest arrangement found in which all touch the slab, and none of the slab's moves by over about 1.8 Å. Each energy is taken against that layer alone. Whatever the equation names is added to the whole layer. Whether such a layer would form, or last at a process's temperature, isn't tested here.", "the_layer_alone_in_rev-vdW-DF2": {"copies_by_their_bonds": {"Si to 4 Mo": 8, "Si to 3 Mo": 4}, "contacts_of_bonding_length_between_copies": {"Si–Si": 12}}, "known_errors": ["Against 9 binding energies of H, O and small molecules on Ru, Rh and Ir, derived from measurements, the mean absolute error was 0.33 eV (29% of the mean size) in rev-vdW-DF2, 0.49 (43%) in r²SCAN+rVV10, 0.33 (29%) in optB88-vdW and 0.29 (25%) in RPBE. In rev-vdW-DF2, all of them were too strong. RPBE's error is mostly that of NH₃ and two alkanes, which it binds too weakly or not at all. In rev-vdW-DF2, 7 differences between them of over 0.2 eV (0.61 on average) were 25% off, and 100% had the right sign. So rev-vdW-DF2 missed our pass mark (0.2 eV and 25%, with differences under 50% off and 85% right in sign). Trends between faces are barely tested. No measured case had a halogen, a precursor or a large ligand, or was on Mo or a compound.", "In all 26 whole reactions that were checked against tabulated enthalpies (of metal halides, carbonyls and RuO₄), all four methods put the way from the gaseous precursor to the film too far uphill, by a mean 1.6 to 1.9 eV a molecule (47% to 57% of the mean size). Their spread doesn't show this error, and how it's shared among the steps is unknown.", "That check is of clean faces. Among spectators only two values were checked, water's binding among O on Ru and CO's barrier to burning among O on Rh (with 0.44 of a layer, against the measured 0.5), and the mean absolute error was 0.18 eV (20% of the mean size) in rev-vdW-DF2, 0.33 (37%) in r²SCAN+rVV10, 0.18 (21%) in optB88-vdW and 0.27 (30%) in RPBE. These are too few for a pass.", "A lower arrangement may exist. A fragment that is no step's reactant has seldom had such a start.", "Of 161 random states and tops on covered faces, a search twice as long from another seed found one lower by over 0.1 eV for 29 (18%), by 1.12 eV at most, and only a higher one for 25. It found one for 1 of the 2 that had none.", "In 14 random cases with no spin in the narrower cells, VASP's r²SCAN+rVV10 gave the saddles' heights over their two ends within 0.008 eV of this program's on average (1.0% of their mean size), and 0.04 eV at worst."], "search": "The learned potential PET-MAD relaxed 112 starts, and then 96 changes to the lowest. The starts brought the free molecule down onto the layer, and as that could bond its centre to the surface, 72 more were docked. Another learned potential relaxed the lowest again, with more starts. DFT relaxed 4 of the proposed structures.", "reaction": "MoF5(g) → MoF5*", "its_energy_eV": {"covered": {"rev-vdW-DF2": -2.44, "r²SCAN+rVV10": -3.18, "optB88-vdW": -2.55, "RPBE": -1.67, "range": "1.51 eV, 61% of their mean size (0.74 eV without RPBE)", "signs": "agree"}, "clean": {"rev-vdW-DF2": -4.0, "r²SCAN+rVV10": -4.52, "optB88-vdW": -4.08, "RPBE": -2.62}}, "rise_from_the_clean_face_eV": {"rev-vdW-DF2": 1.56, "r²SCAN+rVV10": 1.34, "optB88-vdW": 1.53, "RPBE": 0.95, "range": "0.61 eV, 45% of their mean size (0.22 eV without RPBE)", "signs": "agree"}, "in_rev-vdW-DF2": {"bonded": "Mo to 1 Si; F to 1 Si (×2)", "bonded_on_the_clean_face": "Mo to 4 Mo; F to 1 Mo (×4)", "bonds_to_the_slab_Å": {"Mo1–Si(l)": [2.49], "F3–Si(l)": [1.65], "F4–Si(l)": [1.66]}, "own_bonds_Å": {"Mo1–F2": 1.86, "Mo1–F3": 2.55, "Mo1–F4": 2.49, "Mo1–F5": 1.86, "Mo1–F6": 1.86}, "bader_charge_e": -1.55, "bader_charges_e": {"Mo1": 1.94, "F2": -0.59, "F3": -0.87, "F4": -0.87, "F5": -0.58, "F6": -0.58}, "work_function_eV": {"the_layer_alone": 5.19, "with_it": 5.51}, "moment_of_the_cell_μB": 1.83, "structure_Å": "Mo1 0.00 0.00 4.31; F2 -1.02 -1.56 4.46; F3 -2.34 0.45 3.40; F4 1.32 -1.90 3.39; F5 -0.66 1.51 5.16; F6 1.70 0.10 5.06; Si(l) 0.37 0.84 1.99; Si(l) -2.43 0.45 1.75; Si(l) 1.46 -2.12 1.75"}, "doubts": ["Some of these results are doubtful; see the notes after them."], "notes_on_the_results": {"doubts": ["In MoF5* one Mo–F bond is 2.55 Å, against another's 1.86, so that ligand has nearly left.", "In MoF5* one Mo–F bond is 2.49 Å, against another's 1.86, so that ligand has nearly left.", "In rev-vdW-DF2 4 of 5 starts of MoF5* on the clean face didn't stay as they were. The lowest of those became MoF4* + F*, 0.76 eV below the given state, which may be short-lived.", "On PET-MAD 55 of 64 starts of MoF5* on the clean face broke up, so it may split as it lands. Its state is only the lowest that stayed whole."]}, "run_times": ["a search for a fragment's layers with the learned potential PET-MAD (89 atoms): 1,412 s on 16 vCPUs (AMD EPYC).", "anneals by molecular dynamics, and relaxations with a learned potential, and not DFT (76 atoms): 113 s on one shared H100.", "relaxations with a learned potential, and not DFT, 2 runs (76 to 82 atoms): 1 to 29 s each on one shared H100.", "rev-vdW-DF2 relaxation of a slab in our DFT code, 9 runs (76 to 82 atoms): 47 to 425 s each on 16 vCPUs (AMD EPYC, Intel Xeon).", "rev-vdW-DF2 single point on a slab in our DFT code, with a search for lower electronic states, 4 runs (76 to 82 atoms): 22 to 336 s each on 16 vCPUs (AMD EPYC).", "a search for a fragment's poses with the learned potential PET-MAD (82 atoms): 838 s on 16 vCPUs (Intel Xeon).", "r²SCAN+rVV10 single point on a slab in our DFT code, with a search for lower electronic states, 2 runs (76 to 82 atoms): 166 to 911 s each on 16 vCPUs (AMD EPYC, Intel Xeon).", "optB88-vdW single point on a slab in our DFT code, with a search for lower electronic states, 2 runs (76 to 82 atoms): 41 to 367 s each on 16 vCPUs (AMD EPYC).", "RPBE single point on a slab in our DFT code, with a search for lower electronic states, 2 runs (76 to 82 atoms): 73 to 209 s each on 16 vCPUs (AMD EPYC, Intel Xeon).", "rev-vdW-DF2 force constants of an adsorbate by finite differences in our DFT code (82 atoms): 1,835 s on 16 vCPUs (Intel Xeon)."]}